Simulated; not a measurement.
{"formula": "BaPtZn2", "space_group": "Cmcm", "property": "plasma frequency and Fermi velocity", "method": {"name": "r²SCAN", "program": "The DFT code and BoltzTraP2 26.3.1", "known_error": "In our tests on 28 metals, its plasma frequencies missed the measured ones by 13% in the median and were mostly too high, most of all in the magnets Fe and FeSn, at 1.7 and 2.6 times the measured."}, "notes": ["BoltzTraP2 interpolated the bands from 3474 irreducible k-points. The sums over the Fermi surface are at 300 K, without spin–orbit coupling. The plasma frequency is Drude's, unscreened. All electrons are taken to have one mean free path λ, which isn't calculated. Correlations that make electrons heavier are left out."], "structure": {"cell": {"a": 4.223, "b": 11.64, "c": 7.611}, "sites": [["Ba", "4c", 0, 0.0495, 0.25], ["Pt", "4c", 0, 0.7804, 0.25], ["Zn", "8f", 0, 0.3152, 0.061]], "relaxed_in": "r²SCAN", "starting_structure": "a calculated one, made by putting other elements into a structure from the Materials Project or the Crystallography Open Database and relaxing it with the learned potential PET-OMat"}, "values": {"plasma_frequency_eV": 4.09, "rms_fermi_velocity_1e5_m_per_s": 5.77, "resistivity_times_mean_free_path_1e-16_ohm_m2": 18.7, "lowest_plasma_frequency_eV": 2.77, "highest_plasma_frequency_eV": 4.75, "resistivity_times_mean_free_path_along_best_axis_1e-16_ohm_m2": 13.5, "resistivity_times_mean_free_path_along_worst_axis_1e-16_ohm_m2": 35.3}, "ground_state": {"method": "r²SCAN", "program": "dft", "energy_above_hull_meV_per_atom": 0, "magnetic_order": "none"}, "notes_on_the_results": {"notes": ["The plasma frequency is 4.75 eV along a, 4.46 along c and 2.77 along b, with a root mean square of 4.09. On their own k-mesh, these sums have 0.45 states per eV and atom at the Fermi level.", "The resistivity times λ is 13.5 × 10⁻¹⁶ Ω m² along a, 17.1 along c and 35.3 along b, with a harmonic mean of 18.7."]}, "run_times": {"this_property": ["r²SCAN single point with band energies (8 atoms, 240 k-points, bands at 83 k-points): 28 s on 4 vCPUs (AMD EPYC).", "r²SCAN single point with band energies, 9 runs (8 atoms, 240 k-points): from 13 s (bands at 509 k-points) to 48 s (bands at 1,737 k-points) on 16 vCPUs (AMD EPYC), summing to 3.9 min.", "BoltzTraP2, band interpolation and Boltzmann transport, 4 runs (8 atoms): from 5 s (4 bands, 201 irreducible k-points) to 15 s (5 bands, 1,326 irreducible k-points) on 4 vCPUs (AMD EPYC), summing to 32 s.", "BoltzTraP2, band interpolation and Boltzmann transport (8 atoms, 5 bands, 3,474 irreducible k-points): 40 s on 32 vCPUs (Intel Xeon).", "Together these used 87 vCPU-minutes."]}}